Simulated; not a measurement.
{"formula": "La4Ga2Ge5", "space_group": "P2/m", "property": "relaxed structure and formation energy", "method": {"name": "r²SCAN", "program": "dft", "known_error": "On alloys and other crystals with few anions or none in our tests, it missed measured formation enthalpies by 0.05 eV per atom and volumes by 1.5% on average. Its competing phases and elements may have used any of our builds. Put on one zero, their energies agreed within 0.13 meV per atom in nine of ten, but about one magnetic run in fifty ended in another state."}, "notes": ["The hull is built from a list of measured and predicted phases of these elements, in the same method. Most of those were relaxed by a learned potential and then loosely by DFT, which in a few left the potential's cell as it was.", "The states at the Fermi level are averaged over about 0.1 eV.", "A label such as La1 counts that element's sites, in the structure's order.", "The formation energy is relative to double hcp La, α-Ga and diamond Ge.", "Our list of phases has no other structure of this formula, so none was compared."], "values": {"formation_energy_eV_per_atom": -0.83, "energy_above_hull_meV_per_atom": 35, "cohesive_energy_eV_per_atom": 4.54, "band_gap_eV": 0.0, "states_at_fermi_level_per_eV_per_atom": 0.34, "unenhanced_sommerfeld_coefficient_mJ_per_K2_per_mol_of_atoms": 0.8, "density_g_per_cm3": 6.52, "volume_Å3_per_atom": 24.49, "magnetic_order": "none", "dimensions_of_bonding": 3, "is_polar": false, "nearest_neighbours_Å": {"Ga–Ga": 2.45, "Ga–Ge": 2.51, "Ge–Ge": 2.55, "La–Ge": 3.16}, "neighbours": {"La1": "6 Ge (2 at 3.18, 2 at 3.27 and 2 at 3.47 Å) and 4 Ga (2 at 3.29 and 2 at 3.35 Å)", "La2": "8 Ge at 3.16 to 3.35 Å, 2 Ga at 3.23 Å and 1 La at 3.98 Å", "Ga": "1 Ga at 2.45 Å, 2 Ge at 2.51 Å and 6 La (2 at 3.23, 2 at 3.29 and 2 at 3.35 Å)", "Ge1": "4 Ge (2 at 2.98 and 2 at 2.99 Å) and 4 La at 3.16 Å", "Ge2": "1 Ga at 2.51 Å, 2 Ge at 2.58 and 2.99 Å and 6 La (2 at 3.18, 2 at 3.22 and 2 at 3.47 Å)", "Ge3": "1 Ga at 2.51 Å, 2 Ge at 2.55 and 2.98 Å and 6 La (2 at 3.18, 2 at 3.27 and 2 at 3.35 Å)"}, "lowest_mixture_of_other_formulas": [{"formula": "LaGaGe", "space_group": "P3m1", "share_of_atoms": 0.545, "formation_energy_eV_per_atom": -0.86, "structure_is_from": "Alexandria"}, {"formula": "La3Ge5", "space_group": "Fdd2", "share_of_atoms": 0.364, "formation_energy_eV_per_atom": -0.855, "structure_is_from": "the Materials Project"}, {"formula": "LaGe", "space_group": "Cmcm", "share_of_atoms": 0.091, "formation_energy_eV_per_atom": -0.942, "structure_is_from": "the Materials Project"}], "energy_above_that_mixture_meV_per_atom": 35}, "structure": {"cell": {"a": 7.225, "b": 4.499, "c": 8.29, "beta": 91.55}, "sites": [["La", "2m", 0.2436, 0, 0.3717], ["La", "2m", 0.2645, 0, 0.8694], ["Ga", "2n", 0.4131, 0.5, 0.6246], ["Ge", "1b", 0, 0.5, 0], ["Ge", "2n", 0.0666, 0.5, 0.646], ["Ge", "2n", 0.3925, 0.5, 0.1195]], "relaxed_in": "r²SCAN", "before_relaxation": {"source": "a guess, made by putting other elements into a known structure and scaling its cell", "space_group": "P2/m", "cell": {"a": 7.256, "b": 4.373, "c": 8.522, "beta": 90.12}, "sites": [["La", "2m", 0.2515, 0, 0.3803], ["La", "2m", 0.2641, 0, 0.8711], ["Ga", "2n", 0.4092, 0.5, 0.628], ["Ge", "1b", 0, 0.5, 0], ["Ge", "2n", 0.0498, 0.5, 0.6582], ["Ge", "2n", 0.3804, 0.5, 0.1208]]}}, "notes_on_the_results": {"notes": ["DFT reaches this structure both by itself and after a learned potential has taken the relaxation's first steps. No distortion of lower symmetry was looked for, except any that an order of spins or orbitals brings, so the crystal may be unstable against one.", "No lower state came from starting with parallel spins."]}, "run_times": {"relaxation_and_ground_state": ["The learned potential PET-MAD, first guess at the structure, which DFT may not use (11 atoms): 17 s on 4 vCPUs (AMD EPYC).", "r²SCAN single point, 3 runs (11 atoms): from 14 s (120 k-points, light settings) to 19 s (40 k-points, spin-polarised) on 4 vCPUs (AMD EPYC), summing to 51 s.", "r²SCAN single point, 3 runs (11 atoms): from 12 s (120 k-points, spin-polarised, light settings) to 13 s (320 k-points) on 16 vCPUs, summing to 37 s.", "r²SCAN relaxation, 2 runs (11 atoms): 9 s (60 k-points, 5 steps) and 15 s (144 k-points, 6 steps) on 16 vCPUs (AMD EPYC).", "r²SCAN single point with band energies (11 atoms, 168 k-points, bands at 251 k-points): 26 s on 16 vCPUs (AMD EPYC).", "Together these used 28 vCPU-minutes."]}}